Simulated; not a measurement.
{"formula": "C6H6AgClN4O4", "space_group": "P-1", "property": "band gap under pressure", "method": {"name": "r²SCAN+rVV10, from cells of slightly less and more volume with the shape and atoms relaxed, at 0 K", "program": "dft", "known_error": "In our tests of r²SCAN on nine mostly stiff crystals without moments, the gap's dE/d ln V was on average 1.0 eV from the measured one and its dE/dP 7 meV per GPa, though a soft crystal's error per GPa can be many times that."}, "notes": ["Its molecules, chains or layers are only weakly bound to one another, so the modulus, and any slope per GPa, is rough.", "The remaining notes are on the crystal's structure and ground state.", "r²SCAN+rVV10 puts Cu's and Ag's filled d levels too high, so such a compound's gap is typically 0.6 to 1.1 eV too narrow, and can close."], "caution": "Some of these results are doubtful; see the notes after them.", "values": {"gap_slope_with_pressure_meV_per_GPa": -189, "gap_slope_with_log_volume_eV": 2.76, "least_direct_gap_slope_with_log_volume_eV": null, "hydrostatic_bulk_modulus_GPa": 14.6}, "structure": {"cell": {"a": 6.6, "b": 7.621, "c": 9.976, "alpha": 82.27, "beta": 74.84, "gamma": 78.73}, "sites": [["Ag", "2i", 0.2459, 0.045, 0.252], ["C", "2i", 0.2373, 0.1036, 0.5588], ["C", "2i", 0.2399, 0.9888, 0.948], ["C", "2i", 0.26, 0.8299, 0.6662], ["C", "2i", 0.2491, 1.0081, 0.688], ["C", "2i", 0.2602, 0.0774, 0.8133], ["C", "2i", 0.2971, 0.2468, 0.8269], ["O", "2i", 0.0801, 0.4186, 0.3008], ["O", "2i", 0.1873, 0.7018, 0.2226], ["O", "2i", 0.344, 0.5069, 0.3875], ["O", "2i", 0.424, 0.4347, 0.1541], ["N", "2i", 0.2426, 0.9917, 0.4657], ["N", "2i", 0.2564, 0.8262, 0.5329], ["N", "2i", 0.261, 0.0963, 0.0365], ["N", "2i", 0.2952, 0.2527, 0.9611], ["H", "2i", 0.2107, 0.8542, 0.9852], ["H", "2i", 0.2257, 0.2461, 0.529], ["H", "2i", 0.2659, 0.7166, 0.4818], ["H", "2i", 0.2755, 0.7084, 0.7343], ["H", "2i", 0.3338, 0.3492, 1.0066], ["H", "2i", 0.3244, 0.3601, 0.7513], ["Cl", "2i", 0.2565, 0.5162, 0.2663]], "relaxed_in": "r²SCAN+rVV10", "starting_structure": "a measured one from the Crystallography Open Database"}, "ground_state": {"method": "r²SCAN+rVV10", "program": "dft", "energy_above_hull_meV_per_atom": 611, "band_gap_eV": 3.79, "magnetic_order": "none"}, "notes_on_the_results": {"notes": ["With 2% less and more volume (steps of 0.02 in ln V), and the shape and atoms relaxed, the pressure changes by +0.31 and −0.27 GPa, which is a bulk modulus of 14.6 GPa. Each 1% of volume changes a by 0.43%, b by 0.30% and c by 0.01%, and the angles too.", "The r²SCAN+rVV10 gap changes by −55 meV when squeezed and by +55 meV when stretched, so dE/d ln V is 2.76 eV and dE/dP is −189.4 meV per GPa.", "The least direct gap changes by −61 meV when squeezed and by +46 meV when stretched. Those make no single slope. The squeezed side alone gives a dE/d ln V of 3.03 eV and the stretched side 2.29, and neither counts as a result.", "The remaining notes are on the crystal's structure and ground state.", "Its volume ends 7% smaller than in the measured structure from which it began. The calculation leaves out thermal and zero-point expansion."]}, "run_times": {"this_property": ["r²SCAN+rVV10 relaxation in a fixed cell, 11 runs (44 atoms, 90 k-points): from 39 s (1 step) to 2.8 min (8 steps) on 16 vCPUs (Intel Xeon), summing to 20 min.", "r²SCAN+rVV10 single point with band energies, 3 runs (44 atoms): from 17 s (24 k-points, bands at 48 k-points) to 20 s (18 k-points, bands at 40 k-points) on 16 vCPUs (Intel Xeon), summing to 56 s.", "Together these used 5.6 vCPU-hours."]}}